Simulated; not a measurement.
{"formula": "CaPd5", "space_group": "P6/mmm", "property": "electron–phonon coupling and superconductivity", "method": {"name": "Harmonic phonons and their coupling to the electrons by linear response in r²SCAN, without spin–orbit coupling, and then the isotropic Eliashberg equations, with an assumed μ* of 0.13, the conventional value (arXiv:cond-mat/9604124), which we take at the phonons' root mean square energy", "program": "dft", "known_error": "In our tests on 39 superconductors it gave 0.3 to 5.5 times the measured transition temperature, and typically 1.3 times, on 20 its λ was typically 1.5 times the value inferred from experiment, and a few metals that hardly superconduct, or don't, got transitions of up to 12 K."}, "notes": ["The mesh of phonons stands for a supercell 13 Å wide. The electrons' smearing of 0.4 eV, with which the phonons were calculated, can hide a weak charge-density wave. For the sums over the Fermi surface, the phonons and their coupling were interpolated onto a much denser mesh.", "Spin fluctuations are left out, and if they are strong here they would lower the transition, or remove it.", "Our own script gets the gap at 0 K, which is Δ and not 2Δ, from the isotropic transition by Mitrović's fit, the coherence length from that gap, and the penetration depth from λ and the plasma energy, as means over directions for a crystal without defects."], "caution": "Some of these results are doubtful; see the notes after them.", "values": {"electron_phonon_coupling_lambda": 0.44, "lambda_by_the_element_that_moves": {"Ca": 0.04, "Pd": 0.39}, "three_lowest_branches_share_of_lambda_percent": 40, "most_strongly_coupled_share_of_the_zone_that_gives_half_of_lambda_percent": 39, "superconducting_temperature_K": 0.35, "superconducting_temperature_at_other_mu_star_K": {"0.10": 0.71, "0.16": 0.14}, "superconducting_temperature_anisotropic_K": 0.45, "superconducting_temperature_by_mcmillans_formula_K": 0.4, "superconducting_temperature_by_allen_and_dynes_formula_K": 0.41, "superconducting_gap_meV": 0.053, "london_penetration_depth_nm": 47, "coherence_length_nm": 1200, "sommerfeld_coefficient_with_phonon_enhancement_mJ_per_K2_per_mol_of_formula_units": 18, "states_of_both_spins_at_fermi_level_per_eV_per_atom": 0.87, "plasma_energy_eV": 5.0, "root_mean_square_fermi_speed_1e6_m_per_s": 0.45, "coupling_weighted_logarithmic_mean_phonon_energy_meV": 10, "coupling_weighted_root_mean_square_phonon_energy_meV": 13, "lambda_times_mean_square_phonon_energy_meV2": 74, "phonon_energy_below_which_half_of_lambda_lies_meV": 10, "highest_phonon_energy_meV": 36}, "structure": {"cell": {"a": 5.298, "c": 4.417}, "sites": [["Ca", "1a", 0, 0, 0], ["Pd", "2c", "1/3", "2/3", 0], ["Pd", "3g", 0.5, 0, 0.5]], "relaxed_in": "r²SCAN", "starting_structure": "a calculated one from the Materials Project"}, "ground_state": {"method": "r²SCAN", "program": "dft", "energy_above_hull_meV_per_atom": 8, "magnetic_order": "none"}, "notes_on_the_results": {"notes": ["The anisotropic transition temperature is from equations that let the gap vary over the Fermi surface, and follow the density of states away from the Fermi level. At a quarter of that temperature, the middle 90% of the states at the Fermi level have gaps of 0.034 to 0.088 meV, a spread of 86% of their mean. With a transition under 1 K, that spread is unsure, and isn't among the values.", "With an eighth of the points on the mesh for the Fermi surface, λ comes out 11% lower, and the transition 0.2 K lower. The density of states on the mesh for the Fermi surface is 4% above the converged one, so λ is probably about as much too high. The figure that is given for the states at the Fermi level is the converged one, and not the mesh's. The phonons' own mesh wasn't refined. The phonons were calculated directly at none of the wavevectors that would double the primitive cell, so an instability there could be missed.", "The remaining notes are on the crystal's structure and ground state.", "Learned potentials relaxed some other structures of this formula and put them higher, and DFT didn't calculate them, so one may still be lower."]}, "run_times": {"this_property": ["r²SCAN single point, 2 runs (6 atoms): 3 s (5×5×5 k-mesh) and 11 s (1,100 k-points) on 4 vCPUs.", "r²SCAN relaxation (6 atoms, 441 k-points, 2 steps): 6 s on 4 vCPUs (Intel Xeon 6975P-C).", "r²SCAN DFPT electron–phonon coupling with its ground state, Boltzmann resistivity and Eliashberg equations (6 atoms, 9×9×9 k-mesh, 3×3×3 q-mesh, 20×20×20 fine k- and q-mesh): 24 min on 60 vCPUs (AMD EPYC).", "Together these used 24 vCPU-hours."]}}